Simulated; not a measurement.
{"formula": "AgAuTe4", "space_group": "P2/c", "property": "the electronic and static permittivities, Born charges and optical vibrations at Γ", "method": {"name": "the dielectric response, starting from the crystal as relaxed in r²SCAN0", "program": "our DFT code", "as_run": ["Our DFT code calculated the response to a field and the vibrations at Γ by perturbation theory in r²SCAN0, for the relaxed crystal. The force constants come from a coarser k-mesh than usual, on which soft polar vibrations come out too soft."], "in_general": "Perturbation theory gives the electronic permittivity and, except in most magnets, the Born charges. Where it can't take the ground state's functional, another stands in. Harmonic vibrations give the ions' part. Against measurements, r²SCAN's electronic permittivity was typically 5% off (HSE06's 2%), at worst 31% high or 66% low, and the top frequency 3%. Across 120 crystals, r²SCAN's static permittivity was typically 4% off below 20, and 21% above. Our DFT code gives the electrons' response and force constants. A repeat uses VASP. Our own scripts take slopes where runs give only forces or Berry phases, impose symmetry and sum rules, find the modes, and apply Gonze and Lee's formulas.", "caveats": ["Those differ slightly, which adds to the error of any difference between the runs, and can by itself fail a check."]}, "caution": "Some of these results are doubtful; see the notes after them.", "structure": {"cell": {"a": 9, "b": 4.696, "c": 10.133, "beta": 123.74}, "sites": [["Ag", "2e", 0, 0.0465, 0.25], ["Au", "2b", 0.5, 0.5, 0], ["Te", "4g", 0.2111, 0.46, 0.2059], ["Te", "4g", 0.3055, 0.1237, 0.0411]], "relaxed_in": "r²SCAN0", "starting_structure": "a measured one from the Crystallography Open Database"}, "values": {"electronic_permittivity": null, "static_permittivity": null, "refractive_index": null, "birefringence": null, "lowest_optical_vibration_at_Γ_in_cm⁻¹": null, "highest_vibration_at_Γ_without_the_longitudinal_shift_in_cm⁻¹": null, "highest_vibration_at_Γ_with_the_longitudinal_shift_in_cm⁻¹": null}, "notes_on_the_results": {"notes": ["Our DFT code calculated the response to a field and the vibrations at Γ by perturbation theory in r²SCAN0, for the relaxed crystal. The force constants come from a coarser k-mesh than usual, on which soft polar vibrations come out too soft.", "This tool's values are printed only as calculated, and are too unsure to count as results. The response to a field didn't converge with the k-points of our usual mesh, and a run on a finer one gave no result. It has a soft vibration that may be polar, which may need a finer k-mesh than is used for a cell of this size.", "Electronic permittivity ε∞, with the ions held: 9.68 along b, and from 12.37 to 15.88 in the plane of a and c, with a mean of 12.64. Well below the gap and above the vibrations, the mean gives a refractive index of 3.556, and the birefringence is 0.873.", "Born charges in e, as means over directions: Ag +1.35 (principal values +0.96, +1.14 and +1.95), Au −0.09 (principal values −0.91, −0.04 and +0.67), Te1 −0.20 (principal values −1.55, −0.66 and +1.61), Te2 −0.43 (principal values −0.88, −0.41 and +0.01).", "Static permittivity, with the ions free and the cell held: 11.0 along b, and from 14.0 to 18.9 in the plane of a and c, with a mean of 14.6. Of the 1.97 that the ions add to the mean, 0.80 comes from the vibration at 66 cm⁻¹ (kinetic energy 64% Te, 20% Au and 16% Ag), 0.27 from that at 54 cm⁻¹ (39% Au, 33% Ag and 28% Te) and 0.24 from that at 102 cm⁻¹ (81% Te and 13% Ag). The polar vibrations' mean frequency, weighted by what each adds and taken over inverse squares, is 72 cm⁻¹. That leaves out those under 54 cm⁻¹, which together add only 0.09.", "Optical vibrations at Γ, without the longitudinal shift, run from 43 to 186 cm⁻¹, and number 33. The lowest one's kinetic energy is 84% Te and 16% Ag, and the highest one's 50% Au and 50% Te. With the field that a long polar wave brings, the highest frequency in any direction is 186 cm⁻¹, and that vibration's kinetic energy is 64% Te and 36% Au."], "on_the_method": {"caveats": ["This tool's values are printed only as calculated, and are too unsure to count as results. The response to a field didn't converge with the k-points of our usual mesh, and a run on a finer one gave no result. It has a soft vibration that may be polar, which may need a finer k-mesh than is used for a cell of this size."]}}, "run_times": {"this_calculation": ["Our DFT code, r²SCAN0 DFPT Γ-point phonons with their ground state (12 atoms, 12 k-points): 24 min on 16 vCPUs (AMD EPYC).", "Our DFT code, r²SCAN0 single point (12 atoms, 32 k-points): 35 s on 16 vCPUs (AMD EPYC).", "Our DFT code, r²SCAN0 DFPT permittivity and Born charges with their ground state (12 atoms, 32 k-points): 13 min on 32 vCPUs (Intel Xeon).", "Our DFT code, r²SCAN DFPT permittivity and Born charges with their ground state (12 atoms, 32 k-points): 1.9 min on 16 vCPUs (AMD EPYC).", "Our DFT code, r²SCAN DFPT permittivity and Born charges with their ground state (12 atoms, 112 k-points, 350-point k-mesh for the density and further k-points of its own for the field's response): 3.4 min on 16 vCPUs (AMD EPYC).", "Our DFT code, r²SCAN0 DFPT permittivity and Born charges with their ground state, unfinished (12 atoms, 96 k-points): 10 h on 32 vCPUs (Intel Xeon).", "Together these used 335 vCPU-hours."]}}